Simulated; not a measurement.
{"formula": "Co9Si4B2", "space_group": "I-42m", "property": "plasma frequency and Fermi velocity", "method": {"name": "r²SCAN", "program": "The DFT code and BoltzTraP2 26.3.1", "known_error": "In our tests on 28 metals, its plasma frequencies missed the measured ones by 13% in the median and were mostly too high, most of all in the magnets Fe and FeSn, at 1.7 and 2.6 times the measured."}, "notes": ["BoltzTraP2 interpolated the bands from 150 irreducible k-points. The sums over the Fermi surface are at 300 K, without spin–orbit coupling. The plasma frequency is Drude's, unscreened. All electrons are taken to have one mean free path λ, which isn't calculated. Correlations that make electrons heavier are left out.", "These are the figures of the magnetic order that is given, and can change much with that order.", "The remaining notes are on the crystal's structure and ground state.", "r²SCAN can give a metal moments that are too large, or that the real one lacks, and can choose the wrong order."], "structure": {"cell": {"a": 8.479, "c": 4.151}, "sites": [["Co", "2a", 0, 0, 0], ["Co", "16j", 0.0774, 0.2947, 0.2437], ["Si", "8i", 0.1553, 0.1553, 0.7068], ["B", "4c", 0, 0.5, 0]], "relaxed_in": "r²SCAN", "starting_structure": "a calculated one, made by putting other elements into a structure from the Materials Project or the Crystallography Open Database and relaxing it with the learned potential PET-OMat"}, "values": {"plasma_frequency_eV": 2.9, "rms_fermi_velocity_1e5_m_per_s": 3.41, "resistivity_times_mean_free_path_1e-16_ohm_m2": 21.4, "lowest_plasma_frequency_eV": 2.05, "highest_plasma_frequency_eV": 4.11, "resistivity_times_mean_free_path_along_best_axis_1e-16_ohm_m2": 11.8, "resistivity_times_mean_free_path_along_worst_axis_1e-16_ohm_m2": 35.9, "spin_polarisation_of_current_percent": 67}, "ground_state": {"method": "r²SCAN", "program": "dft", "energy_above_hull_meV_per_atom": 0, "magnetic_order": "ferromagnetic"}, "notes_on_the_results": {"notes": ["The plasma frequency is 2.05 eV in the ab plane and 4.11 along c, with a root mean square of 2.90.", "The resistivity times λ is 35.9 × 10⁻¹⁶ Ω m² in the ab plane and 11.8 along c, with a harmonic mean of 21.4.", "The mean plasma frequency is 2.65 eV for the majority spin and 1.18 eV for the minority spin, which add in squares. In these sums the two spins have 0.16 and 0.11 states per eV and atom, with root-mean-square velocities of 4.07 and 2.15 × 10⁵ m/s. With one relaxation time, the current's spin polarisation is 67%, in favour of the majority spin."]}, "run_times": {"this_property": ["r²SCAN single point with band energies, 3 runs (15 atoms, 648 k-points, spin-polarised): from 32 s (bands at 78 k-points) to 59 s (bands at 320 k-points) on 16 vCPUs (AMD EPYC), summing to 2.1 min.", "BoltzTraP2, band interpolation and Boltzmann transport, 2 runs (15 atoms, 13 bands): 6 s (78 irreducible k-points) and 6 s (150 irreducible k-points) on 4 vCPUs (AMD EPYC).", "Together these used 35 vCPU-minutes."]}}